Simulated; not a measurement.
{"formula": "Sr6Ag5In", "space_group": "Immm", "property": "relaxed structure and formation energy", "method": {"name": "r²SCAN", "program": "dft", "known_error": "On alloys and other crystals with few anions or none in our tests, it missed measured formation enthalpies by 0.05 eV per atom and volumes by 1.5% on average. Its competing phases and elements may have used any of our builds. Put on one zero, their energies agreed within 0.13 meV per atom in nine of ten, but about one magnetic run in fifty ended in another state."}, "notes": ["A learned potential took the relaxation's first steps, and DFT finished it. No distortion of lower symmetry was looked for, except any that an order of spins or orbitals brings, so the crystal may be unstable against one.", "The hull is built from a list of measured and predicted phases of these elements, in the same method. Most of those were relaxed by a learned potential and then loosely by DFT, which in a few left the potential's cell as it was.", "In our tests the cohesive energies of 22 transition metals missed by 0.4 eV per atom on average, and a compound carries its elements' errors in proportion.", "The states at the Fermi level are averaged over about 0.1 eV.", "A label such as Sr1 counts that element's sites, in the structure's order.", "The formation energy is relative to fcc Sr (ferromagnetic in r²SCAN, unlike the real metal; the moments lower that metal by about 8 meV per Sr atom), fcc Ag and tetragonal In.", "Our list of phases has no other structure of this formula, so none was compared."], "structure": {"cell": {"a": 5.543, "b": 7.872, "c": 16.684}, "sites": [["Sr", "4g", 0, 0.2459, 0], ["Sr", "8l", 0, 0.2511, 0.3318], ["Ag", "2b", 0, 0.5, 0.5], ["Ag", "4i", 0, 0, 0.1663], ["Ag", "4j", 0.5, 0, 0.3384], ["In", "2c", 0.5, 0.5, 0]], "relaxed_in": "r²SCAN", "before_relaxation": {"source": "a calculated one from the Alexandria database", "space_group": "Immm", "cell": {"a": 5.606, "b": 7.893, "c": 16.814}, "sites": [["Sr", "4g", 0, 0.2467, 0], ["Sr", "8l", 0, 0.2512, 0.3315], ["Ag", "2b", 0, 0.5, 0.5], ["Ag", "4i", 0, 0, 0.1671], ["Ag", "4j", 0.5, 0, 0.3375], ["In", "2c", 0.5, 0.5, 0]]}}, "values": {"formation_energy_eV_per_atom": -0.277, "energy_above_hull_meV_per_atom": 58, "cohesive_energy_eV_per_atom": 2.57, "band_gap_eV": 0.0, "states_at_fermi_level_per_eV_per_atom": 0.74, "unenhanced_sommerfeld_coefficient_mJ_per_K2_per_mol_of_atoms": 1.74, "density_g_per_cm3": 5.38, "volume_Å3_per_atom": 30.33, "magnetic_order": "none", "dimensions_of_bonding": 3, "is_polar": false, "nearest_neighbours_Å": {"Sr–Ag": 3.36, "Sr–In": 3.42}, "neighbours": {"Sr1": "6 Ag (2 at 3.36 and 4 at 3.38 Å), 2 In at 3.42 Å and 6 Sr (1 at 3.87, 4 at 3.94 and 1 at 4.00 Å)", "Sr2": "7 Ag at 3.39 to 3.45 Å, 1 In at 3.43 Å and 6 Sr at 3.89 to 3.95 Å", "Ag1": "8 Sr (4 at 3.38 and 4 at 3.42 Å)", "Ag2": "8 Sr (2 at 3.38, 4 at 3.39 and 2 at 3.40 Å) [cube]", "Ag3": "8 Sr (2 at 3.36, 4 at 3.41 and 2 at 3.45 Å)", "In": "8 Sr (4 at 3.42 and 4 at 3.43 Å)"}, "shortest_distances_of_other_pairs_Å": {"Ag–In": 3.87, "Ag–Ag": 3.92}, "lowest_mixture_of_other_formulas": [{"formula": "SrAg", "space_group": "Pnma", "share_of_atoms": 0.833, "formation_energy_eV_per_atom": -0.289, "structure_is_from": "the Materials Project"}, {"formula": "SrIn", "space_group": "Fdd2", "share_of_atoms": 0.167, "formation_energy_eV_per_atom": -0.564, "structure_is_from": "the Materials Project"}], "energy_above_that_mixture_meV_per_atom": 58}, "notes_on_the_results": {"notes": ["No lower state came from starting with parallel spins. The first, coarse run had moments, which died in the relaxation."]}, "run_times": {"relaxation_and_ground_state": ["The learned potential PET-MAD, first guess at the structure, which DFT may not use (12 atoms): 15 s on 4 vCPUs (AMD EPYC).", "r²SCAN single point, 2 runs (12 atoms): 11 s (24 k-points, spin-polarised) and 12 s (120 k-points, light settings) on 4 vCPUs (Intel Xeon).", "r²SCAN single point, 3 runs (12 atoms): from 7 s (120 k-points, spin-polarised, light settings) to 10 s (243 k-points) on 16 vCPUs (AMD EPYC), summing to 26 s.", "r²SCAN relaxation, 2 runs (12 atoms, 120 k-points, spin-polarised, 4 steps): 16 to 19 s each on 16 vCPUs (AMD EPYC).", "r²SCAN single point with band energies (12 atoms, 135 k-points, bands at 120 k-points): 19 s on 16 vCPUs (Intel Xeon).", "Together these used 24 vCPU-minutes."]}}